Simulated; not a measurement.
{"formula": "K3CrS4", "space_group": "Fmm2", "property": "electric field gradients and quadrupole couplings", "method": {"name": "r²SCAN+rVV10", "program": "dft", "known_error": "In our tests on 74 crystals, none a known magnet or with a U, 83 quadrupole couplings lay typically 10% from the measured ones, but small ones can be far off, and in four salts with nearly degenerate d orbitals Fe's Mössbauer splittings were mostly 1.6 to 3 times too large."}, "notes": ["The gradients are for atoms at rest. Vzz is the tensor's principal value of largest size. A coupling is the size of eQVzz/h, for the isotope's tabulated quadrupole moment Q (Stone, IAEA, INDC(NDS)-0833, 2021). A site's number counts its element's sites in the structure's order.", "The gradients are those of the magnetic state, whose order, uneven filling of the orbitals or slight distortion can give a site a gradient or an asymmetry that the structure's symmetry forbids. Where it makes a site's atoms differ, the largest is given. An NQR line leaves out the hyperfine field of that order, which would split it.", "The remaining notes are on the crystal's structure and ground state.", "Without a U, r²SCAN+rVV10 can turn an insulating sulfide or selenide with moments into a metal, as r²SCAN did GaV₄S₈ in our tests, though most such metals had no gap in HSE06 either.", "r²SCAN+rVV10 can give a metal moments that are too large, or that the real one lacks, and can choose the wrong order."], "caution": "Some of these results are doubtful; see the notes after them.", "values": {"sites": {"K1": {"Vzz_1e21_V_per_m2": 3.04, "asymmetry": 0.85, "Vzz_axis": "along b", "isotope": "39K", "quadrupole_coupling_size_MHz": 4.43, "highest_NQR_line_MHz": 2.47}, "K2": {"Vzz_1e21_V_per_m2": -2.56, "asymmetry": 0.28, "Vzz_axis": "at 23° to its shortest bond (to S)", "isotope": "39K", "quadrupole_coupling_size_MHz": 3.74, "highest_NQR_line_MHz": 1.89}, "Cr": {"Vzz_1e21_V_per_m2": -1.79, "asymmetry": 0.12, "isotope": "53Cr", "quadrupole_coupling_size_MHz": 6.51, "highest_NQR_line_MHz": 3.26}, "S1": {"Vzz_1e21_V_per_m2": 4.42, "asymmetry": 0.12, "isotope": "33S", "quadrupole_coupling_size_MHz": 7.42, "highest_NQR_line_MHz": 3.72}, "S2": {"Vzz_1e21_V_per_m2": 3.96, "asymmetry": 0.61, "isotope": "33S", "quadrupole_coupling_size_MHz": 6.65, "highest_NQR_line_MHz": 3.53}}}, "structure": {"cell": {"a": 9.652, "b": 11.637, "c": 7.638}, "sites": [["K", "4a", 0, 0, 0], ["K", "8b", 0.25, 0.25, 0.0757], ["Cr", "4a", 0, 0, 0.4965], ["S", "8c", 0, 0.1545, 0.3418], ["S", "8d", 0.1765, 0, 0.6607]], "relaxed_in": "r²SCAN+rVV10", "starting_structure": "a calculated one, made by putting other elements into a structure from the Materials Project or the Crystallography Open Database and relaxing it with the learned potential PET-OMat"}, "ground_state": {"method": "r²SCAN+rVV10", "program": "dft", "energy_above_hull_meV_per_atom": 87, "magnetic_order": "ferromagnetic"}, "notes_on_the_results": {"notes": ["At Cr, S1 and S2, a coarser mesh of k-points may change the gradient by up to a quarter, or by 0.04 × 10²¹ V/m² where it is small.", "Where the asymmetry is near 1, Vzz's sign and axis say little.", "The remaining notes are on the crystal's structure and ground state.", "The crystal's relaxation began in space group I-43m with 8 atoms in the primitive cell, and didn't keep that symmetry.", "Another structure of this formula, one from Alexandria in space group Pnma, lies 48 meV per atom below the crystal."]}, "run_times": {"this_property": ["r²SCAN+rVV10 single point with electric field gradients, 2 runs (16 atoms, spin-polarised): 2.1 min (256 k-points) and 3.7 min (480 k-points) on 16 vCPUs (Intel Xeon)."]}}